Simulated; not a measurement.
{"formula": "C4H12Cl4FeP", "space_group": "P6_3mc", "property": "band gap and magnetic moments under pressure", "method": {"name": "r²SCAN+rVV10, from cells of slightly less and more volume with the shape and atoms relaxed, at 0 K", "program": "dft", "known_error": "In our tests of r²SCAN on nine mostly stiff crystals without moments, the gap's dE/d ln V was on average 1.0 eV from the measured one and its dE/dP 7 meV per GPa, though a soft crystal's error per GPa can be many times that, and those tests say nothing of a magnet's slopes."}, "notes": ["Its molecules, chains or layers are only weakly bound to one another, so the modulus, and any slope per GPa, is rough.", "The remaining notes are on the crystal's structure and ground state.", "Without a U, the gap in r²SCAN+rVV10 of a compound with moments on an open d shell can be several times too narrow.", "r²SCAN+rVV10 can choose the wrong magnetic order, or give one to a crystal that really has none."], "caution": "Some of these results are doubtful; see the notes after them.", "structure": {"cell": {"a": 7.472, "c": 12.114}, "sites": [["Fe", "2a", 0, 0, -0.0035], ["C", "2b", "1/3", "2/3", 0.0951], ["C", "6c", 0.4635, 0.5365, 0.2914], ["P", "2b", "1/3", "2/3", 0.2425], ["H", "6c", 0.2537, 0.7463, 0.0658], ["H", "6c", 0.4632, 0.5368, 0.3814], ["H", "12d", -0.0051, 0.3779, 0.2608], ["Cl", "2a", 0, 0, 0.3148], ["Cl", "6c", 0.1611, 0.8389, 0.5542]], "relaxed_in": "r²SCAN+rVV10", "starting_structure": "a calculated one from the Materials Project"}, "values": {"gap_slope_with_pressure_meV_per_GPa": -105, "gap_slope_with_log_volume_eV": 0.9, "least_direct_gap_slope_with_log_volume_eV": 0.9, "log_moment_slope_with_log_volume": 0.02, "hydrostatic_bulk_modulus_GPa": 8.5}, "ground_state": {"method": "r²SCAN+rVV10", "program": "dft", "energy_above_hull_meV_per_atom": 0, "band_gap_eV": 2.34, "magnetic_order": "antiferromagnetic"}, "notes_on_the_results": {"notes": ["With 2% less and more volume (steps of 0.02 in ln V), and the shape and atoms relaxed, in the same magnetic order, the pressure changes by +0.18 and −0.16 GPa, which is a bulk modulus of 8.5 GPa. Each 1% of volume changes a by 0.34% and c by 0.31%.", "The r²SCAN+rVV10 gap changes by −18 meV when squeezed and by +18 meV when stretched, so dE/d ln V is 0.90 eV and dE/dP is −105.2 meV per GPa.", "The gap stays direct, so the least direct gap has nearly the same slope.", "The integral of the spin density's size, which is 0.23 μB per atom, changes by −0.03% when squeezed and by +0.03% when stretched, so d ln m/d ln V is 0.02.", "A slope of under 1 eV in the volume is within the method's error, so even its sign is unsure."]}, "run_times": {"this_property": ["r²SCAN+rVV10 relaxation in a fixed cell, 8 runs (88 atoms, 45 k-points, spin-polarised): from 45 s (3 steps) to 2.6 min (4 steps) on 16 vCPUs, summing to 12 min.", "r²SCAN+rVV10 single point with band energies, 3 runs (88 atoms, 45 k-points, bands at 9 k-points, spin-polarised): 49 to 90 s each on 16 vCPUs (Intel Xeon), summing to 3.3 min.", "Together these used 4.1 vCPU-hours."]}}